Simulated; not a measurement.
{"formula": "Ti6RhAu", "space_group": "Pm-3", "property": "relaxed structure and formation energy", "method": {"name": "r²SCAN", "program": "our DFT code", "known_error": "On alloys and other crystals with few anions or none in our tests, it missed measured formation enthalpies by 0.05 eV per atom and volumes by 1.5% on average. Its competing phases and elements may have used any of our builds. Put on one zero, their energies agreed within 0.13 meV per atom in nine of ten, but about one magnetic run in fifty ended in another state."}, "notes": ["A learned potential took the relaxation's first steps, and DFT finished it. No distortion of lower symmetry was looked for, except any that an order of spins or orbitals brings, so the crystal may be unstable against one.", "The values with spin–orbit coupling rest on a further run, with no atom moved and the spins started along c. All the others leave it out. In our tests on six compounds, our DFT code and VASP differed by 0.01 eV per atom on average in the coupling's effect on the formation energy.", "The hull is built from a list of measured and predicted phases of these elements, in the same method. Most of those were relaxed by a learned potential and then loosely by DFT, which in a few left the potential's cell as it was.", "In our tests the cohesive energies of 22 transition metals missed by 0.4 eV per atom on average, and a compound carries its elements' errors in proportion.", "The states at the Fermi level are averaged over about 0.1 eV.", "The formation energy is relative to ω-Ti (lower in r²SCAN than its usual form), fcc Rh and fcc Au.", "Our list of phases has no other structure of this formula, so none was compared."], "caution": "Some of these results are doubtful; see the notes after them.", "structure": {"cell": {"a": 5.056}, "sites": [["Ti", "6f", 0.247, 0, 0.5], ["Rh", "1a", 0, 0, 0], ["Au", "1b", 0.5, 0.5, 0.5]], "relaxed_in": "r²SCAN", "before_relaxation": {"source": "a calculated one from the Alexandria database", "space_group": "Pm-3", "cell": {"a": 5.063}, "sites": [["Ti", "6f", 0.247, 0, 0.5], ["Rh", "1a", 0, 0, 0], ["Au", "1b", 0.5, 0.5, 0.5]]}}, "values": {"formation_energy_eV_per_atom": -0.408, "energy_above_hull_meV_per_atom": 35, "cohesive_energy_eV_per_atom": 5.03, "band_gap_eV": 0.0, "states_at_fermi_level_per_eV_per_atom": 0.81, "unenhanced_sommerfeld_coefficient_mJ_per_K2_per_mol_of_atoms": 1.92, "density_g_per_cm3": 7.54, "volume_Å3_per_atom": 16.15, "magnetic_order": "ferrimagnetic", "kind_of_order_is_decided_in_this_method": false, "net_moment_μB_per_formula_unit": 1.01, "formation_energy_with_spin_orbit_eV_per_atom": -0.427, "band_gap_with_spin_orbit_eV": 0.0, "states_at_fermi_level_with_spin_orbit_per_eV_per_atom": 0.82, "dimensions_of_bonding": 3, "is_polar": false, "nearest_neighbours_Å": {"Ti–Ti": 2.5, "Ti–Rh": 2.82, "Ti–Au": 2.83}, "neighbours": {"Ti": "10 Ti (1 at 2.50, 1 at 2.56 and 8 at 3.10 Å), 2 Rh at 2.82 Å and 2 Au at 2.83 Å", "Rh": "12 Ti at 2.82 Å [icosahedron]", "Au": "12 Ti at 2.83 Å [icosahedron]"}, "lowest_mixture_of_other_formulas": [{"formula": "Ti3Au", "space_group": "Pm-3n", "share_of_atoms": 0.5, "formation_energy_eV_per_atom": -0.387, "structure_is_from": "the Materials Project"}, {"formula": "Ti2Rh", "space_group": "I4/mmm", "share_of_atoms": 0.375, "formation_energy_eV_per_atom": -0.667, "structure_is_from": "the Materials Project"}, {"formula": "Ti", "share_of_atoms": 0.125}], "energy_above_that_mixture_meV_per_atom": 35}, "notes_on_the_results": {"notes": ["The magnetic order is undecided, since the lowest states are too close to rank with confidence. DFT often gives a metal weak moments that the real one lacks, so this one's may not be real."]}, "run_times": {"relaxation_and_ground_state": ["The learned potential PET-MAD, first guess at the structure, which DFT may not use (8 atoms): 10 s on 4 vCPUs (Intel Xeon).", "Our DFT code, r²SCAN single point, 9 runs (8 atoms): from 8 s (5×5×5 k-mesh, spin-polarised) to 69 s (250 k-points, spin-polarised, light settings) on 4 vCPUs (AMD EPYC), summing to 3.5 min.", "Our DFT code, r²SCAN single point, 4 runs (spin-polarised): from 10 s (16 atoms, 5×5×5 k-mesh, light settings) to 31 s (16 atoms, 7×7×7 k-mesh) on 16 vCPUs, summing to 64 s.", "Our DFT code, r²SCAN relaxation, 3 runs (spin-polarised): from 10 s (8 atoms, 432 k-points, 5 steps) to 35 s (16 atoms, 6×6×6 k-mesh, 5 steps) on 16 vCPUs (AMD EPYC), summing to 64 s.", "Our DFT code, r²SCAN single point, 2 runs (8 atoms, 250 k-points, spin-polarised, light settings): 91 s to 1.8 min each on 4 vCPUs (AMD EPYC).", "Our DFT code, r²SCAN single point (16 atoms, 128 k-points, spin-polarised, light settings): 28 s on 16 vCPUs (AMD EPYC).", "Our DFT code, r²SCAN single point with band energies (8 atoms, 686 k-points, bands at 280 k-points, spin-polarised): 37 s on 16 vCPUs (AMD EPYC).", "Our DFT code, r²SCAN single point with density of states (8 atoms, 128 k-points, 1,024-point k-mesh for the density of states, spin-polarised): 13 s on 16 vCPUs (AMD EPYC).", "Our DFT code, r²SCAN+SOC single point with density of states (8 atoms, 128 k-points, 1,024-point k-mesh for the density of states): 36 s on 16 vCPUs (AMD EPYC).", "Together these used 92 vCPU-minutes."]}}